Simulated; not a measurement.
{"film": "Mo5Si3", "face": "Mo₅Si₃(110)", "precursor": "MoO2Cl2", "co_reactants": ["SiH4"], "about": "A calculated cycle of thermal atomic layer deposition (ALD), in growth on one face of the film itself, so it says nothing of nucleation on another material. Its values are calculated, and use a measurement only where they say so. The precursor and the process may never have been tried, and volatility wasn't calculated. * marks an adsorbed species, (g) a gas and (s) a solid. Formulas show which atoms are joined, and no multiple bonds.", "caveat": "In rev-vdW-DF2's tests of this slab with Cl, CO and an adatom, a finer k-mesh than the energies' moved an energy of adsorption by up to 0.01 eV (0.7%), a wider cell (where the site was the same) by 0.010 eV (0.5%), and more held layers by 0.11 eV (5.8%), where the percentages are of those energies' mean size.", "series": ["Thermal ALD on Mo₅Si₃(110) with SiH4, in which the metal's precursor changes", "Thermal ALD on Mo₅Si₃(110) from MoO2Cl2, in which the co-reactant changes", "Thermal ALD from MoO2Cl2 and SiH4, in which the film or its face changes"], "conditions": "MoO2Cl2 at 10 Pa for 2 s, then SiH4 at 100 Pa for 10 s, each followed by 5 s in vacuum.", "method": {"slab": "The slab was cut from the crystal at rev-vdW-DF2's lattice (a = 9.661, c = 4.905 Å), and is 6.8 Å thick, with its lowest 39% of atoms held and Si outermost. In rev-vdW-DF2 it had the lowest surface energy of 18 endings of 3 low-index faces that aren't polar, each in its smallest cell, at chemical potentials midway between those of the film's equilibria with its two neighbouring solids.", "dft": "Plane-wave PAW DFT in our DFT code. Each adsorbed fragment and each step was calculated alone on a slab about 11 to 14 Å wide. Learned potentials proposed poses and paths, and rev-vdW-DF2 gave the structures and the adsorbates' harmonic vibrations. r²SCAN+rVV10, optB88-vdW and RPBE are single points on those. optB88-vdW is close kin to rev-vdW-DF2, so their agreement shows little. RPBE has no dispersion, and can leave a molecule unbound on those structures, which acts as a false barrier to its landing, so its kinetics means little for bulky precursors.", "network": "The steps were listed by rule: the loss of each ligand, the scissions of small fragments, chosen transfers of H and of ligands, and the ways to volatile products. A step outside that list may be faster. A metal complex or silane that any of our cycles doses is taken only in the pose in which it lands, even where a step makes it on the face. Some have a form that is lower by 0.2 to about 2 eV, so such a step can be far too slow.", "rates": "Harmonic transition-state theory, on the adsorbates' own modes less a saddle's lowest, with those under 50 cm⁻¹ raised to that, and ideal gases with their full entropy. There's no tunnelling, and equivalent paths count once. Diffusion and a molecule's landing in its adsorbed state are assumed to have no barrier. An atom joins or leaves a solid, with no barrier, as a bare adatom. On a flat face a lone one usually lies well above the solid, so the last ligand may leave more easily at a real step or island. A metal atom can also do so with one of the face's O, as at a kink, and in a further run with one halogen. Either can give etching, which may or may not be real. Where DFT's layers of a compound film's own elements, or of Al or Zn, gather into islands, atoms also pass straight between those and the solids, which can speed etching as well as growth, though a step's values are a lone adatom's. Other atoms first have to leave theirs.", "simulation": "Our own mean-field rate equations, with 15 sites a nm² and nothing fitted to measurements, ran from the clean face for up to 100 cycles. Residues can go on building up for thousands, so even a growth that isn't marked as still changing may later fall, or stop. By-products never return, one with a metal, Si or B but no C or H leaves no faster than its vapour pressure in that functional allows (where it isn't also a reactant, and the calculated solids and 100 Pa of O2 can make it up; RPBE's is often many powers of ten above the others', and can give false etching), and the face keeps its structure. In a cycle, residues stay on top and block the face, and a solid that their chemical potentials favour is only noted. The precursor was also run by itself, on the steps that all its cycles on this face share, and once more with its metal's carbides, nitrides, oxides and phosphides free to grow and one atomic layer of the film within reach. Any carbon of its own can also become graphite, with no barrier, in a third such run, and in no other. In those three its own O, and its N except on a nitride, are crowded as its other fragments are. No other solid has a surface of its own, so the model can miss the growth of an oxide that ends a real window. The cycles ended sooner only where they repeated exactly, or were very slow to integrate. Any others are marked as still changing if their deposit varied by over 5% plus 0.005 atoms a nm² in the last 30, unless they swing. A swing's mean can depend on the time steps. The metal and each calculated compound of the film's two elements can grow, with no barrier to nucleation or to mixing, though a bare metal atom reaches a compound only through its pure solid, and one atomic layer of the earlier film can react in each cycle, or in the whole of a reactant's run by itself. Many windows rest on that depth. Si or B that nothing takes up stays adsorbed, so its dose limits itself by assumption. Bare foreign adatoms that are under 1e-20 a site name no solid, unless the face also holds islands of them, or bare carbon chains.", "crowding": "A fragment's binding weakens as in DFT's layers of it, or of one with the same two or more atoms other than H, and steeply beyond the densest, which a small cell can make too sharp for a large ligand. Any other, and NH3, is raised by the layer's spreading pressure times its van der Waals footprint, and if it's volatile by at most its binding. Any attraction in DFT's layers is left out, unless single atoms gather into islands. A gas with a calculated vapour pressure counts as volatile above 1e-4 Pa, a sharp switch that can itself start or stop the growth. Only this cycle's own layers lend their curves, so another cycle on this face may crowd the same fragment differently. A molecule that may lie on top of the layer takes almost no room, so one that evaporates slowly can pile up past a layer. A metal complex's saddle is raised as its reactants are, and any other by the mean of its two sides. There are no hydrogen bonds between unlike species, so NH3 and H2O are hindered too much. In 5678 of our rev-vdW-DF2 calculations of a fragment or a saddle in a layer of another, made after this rule was chosen, the mean rise was 0.52 eV, and 0.80 eV by this rule, whose mean error was 0.50 eV (77% of the rises' mean size). 40% of those layers were of O, CO, Cl or F, and 75% on pure metals. A full layer can jam, since a step's products need their whole size in it, which can give a false lack of growth. Growth can be very sensitive to those sizes: making one residue 7% smaller cut one cycle's a hundredfold, and giving fragments that differ only in H their own sizes, in place of one, moved some onsets by over 200 K, in several functionals alike. The model also assumes that H crowds only H, that bare metal atoms crowd only each other, that a co-reactant's own O, N, halogen, Si, B, Al or Zn species crowd only each other (but for O beside a halide or oxide precursor), and that all the rest crowd each other. In DFT's layers those groups do crowd each other. The assumption stands in for a real layer's defects and for reactions on top of it, so the groups' amounts can add up to more than a real face holds. One further run has a single group."}, "checks_against_measurements": ["This model missed our pass mark against published processes (70% of each outcome right, and temperatures within 50 K, better than guessing their median and 75% in order). So did an earlier version, whose cases guided its changes. It ran at its own doses, on flat faces, and is fitted to no case, but wasn't built blind to any. Growth counted, self-limited or not, at any temperature that the paper tried, unless one foreign solid stayed favoured. The figures are rev-vdW-DF2's. Its new cases are too few for a pass. Of 6 processes that grew the metal, it grew it in 3, but all of those are just old cases with one more dose. In 6 that grew an oxide or a nitride, it grew no metal, but nothing else either. For 7 precursors, its temperatures of decomposition were a mean 219 K from the published ones (42% of the absolute temperature; +162 K with its sign), or 120 K (23%; +40 K) if their carbon can become graphite, against 85 K for guessing their median. Many of the published ones are only upper bounds, and one is disputed. On the old cases, which are no test of the changes, it grew the metal in 19 of the 24 that did (RPBE in 4, and rev-vdW-DF2 in 2 if every adsorbate crowds every other), and wrongly in 3 of the 11 that didn't. It was off by 78 K (16%; +58 K) in 18 lowest reported temperatures of growth, against 47 K for guessing, and by 267 K (50%; +255 K) in 8 of decomposition, or 126 K (24%; +37 K) with graphite, against 86 K. Temperatures outside 50 to 650 °C count as those ends, and without graphite 9 of the 15 precursors didn't decompose below 650 °C. Most of the processes that grew the metal burn the ligands of Ru, Rh or Ir, and none confirms the model's growth from a chloride, or of a silicide or an aluminide.", "The model also missed our pass mark on published processes for Co, Cu, Ni, Pt, W and four nitrides, with no silicide or aluminide among them. They were listed beforehand, but the model was then changed after runs on closely related cycles, and a few weren't calculated. In rev-vdW-DF2 it grew the metal in 13 of 15 that did (7 if every adsorbate crowds every other, and 4 in RPBE), though two of those were only a Cu precursor's own decomposition. The count stayed at 13 until more of nitrogen's steps were added, which made it 14, but that came after these results had been seen, so the gain is no test. It grew the metal in just 2 of 12 more that had been set aside as poorer tests. It grew a conducting nitride in 2 of 10 that did, and only from 450 °C. Of 28 that gave an oxide, another nitride or nothing, it wrongly grew the conductor in 11 (4 with that crowding), and nothing in 14. With O₂ or O₃ as the only co-reactant, all 12 processes of Co, Cu, Ni and W really gave oxides, but it gave the metal in 7. It was off by a mean 122 K (23% of the absolute temperature; +89 K with its sign) in 11 lowest reported temperatures of growth, most of all on the nitrides, against 79 K for guessing their median. In 11 temperatures of decomposition, many only bounds and none on Cu or Ni, it was off by 264 K (51%; +264 K), or 135 K (26%; +84 K) with graphite, against 66 K. Those figures count as 650 °C the 2 that didn't grow below that, and the 7 that didn't decompose (1 with graphite).", "Against the tabulated enthalpies of 26 whole reactions of 12 precursors (halides, carbonyls and RuO₄), for each molecule of precursor, the mean absolute error was 1.57 eV (47% of the mean size) in rev-vdW-DF2, 1.59 (47%) in r²SCAN+rVV10, 1.94 (57%) in optB88-vdW and 1.76 (52%) in RPBE. Every one was too far uphill in every method, so the methods' spread doesn't show this error. VASP repeated three of them in all but RPBE, and was a further 0.05 to 0.36 eV uphill (2% to 13% of the error). In rev-vdW-DF2, 93 differences between them of over 0.3 eV (5.1 on average) were 15% off, and 95% had the right sign. So rev-vdW-DF2 missed our pass mark (0.5 eV and 15%). For 3 that burn two precursors' ligands, the mean absolute error was 5.53 eV (8.9% of the mean size) in rev-vdW-DF2, 4.46 (7.1%) in r²SCAN+rVV10, 5.67 (9.1%) in optB88-vdW and 4.88 (7.8%) in RPBE. So rev-vdW-DF2 missed our pass mark (the same).", "Against 15 barriers of small molecules on Ru, Rh, Ir and NiAl, derived from measurements (three are those of functionals that match molecular beams, one of them RPBE), the mean absolute error was 0.41 eV (46% of the mean size) in rev-vdW-DF2, 0.50 (55%) in r²SCAN+rVV10, 0.35 (39%) in optB88-vdW and 0.16 (18%) in RPBE. On average rev-vdW-DF2 put the 7 from the gas 0.56 eV (77%) too low, the 5 splittings on the surface 0.29 eV (31%) too low and the 3 recombinations 0.28 eV (22%) too high. In rev-vdW-DF2, 29 differences between them of over 0.2 eV (0.87 on average) were 58% off, and 86% had the right sign. So rev-vdW-DF2 missed our pass mark (0.2 eV and 25%, with differences under 50% off and 85% right in sign). RPBE met it. Trends between faces are barely tested. No measured case had a halogen, a precursor or a large ligand, or was on Mo or a silicide.", "Against 9 binding energies of H, O and small molecules on Ru, Rh and Ir, derived from measurements, the mean absolute error was 0.33 eV (29% of the mean size) in rev-vdW-DF2, 0.49 (43%) in r²SCAN+rVV10, 0.33 (29%) in optB88-vdW and 0.29 (25%) in RPBE. In rev-vdW-DF2, all of them were too strong. RPBE's error is mostly that of NH₃ and two alkanes, which it binds too weakly or not at all. In rev-vdW-DF2, 7 differences between them of over 0.2 eV (0.61 on average) were 25% off, and 100% had the right sign. So rev-vdW-DF2 missed our pass mark (0.2 eV and 25%, with differences under 50% off and 85% right in sign). Trends between faces are barely tested. No measured case had a halogen, a precursor or a large ligand, or was on Mo or a compound."], "this_network": {"fragments": 45, "steps": {"with a saddle": 61, "with no saddle on their lowest proposed path": 2, "with an estimated top": 7, "dropped, since a fragment of theirs falls apart by itself": 1}, "layers": 9}, "how_steps_are_given": "Each functional's list is the reaction energy and the barrier (electronic, in eV), and log10 of the rate constant per second at 200, 300 and 400 °C. All are for the bare face, and count from reactants that lie apart, so crowding changes them. A rate is the constant times each reactant's coverage, and a landing's is for one site at its dose's pressure. The bonds and the prefactor are rev-vdW-DF2's, and the prefactor goes with the electronic barrier at 300 °C. The lists of fastest steps rank only scissions, chosen transfers and desorption, and not additions or most other reverse steps, which may be faster.", "cycle": {"simulation": "rev-vdW-DF2's at 575 °C", "outcome": "self-limited growth, off the film's composition, with solid SiO2 favoured", "its last cycle's balance for each Mo atom, to two figures, without traces but with side reactions, which an endless supply of gas can make huge": "1.6 MoO2Cl2(g) + 5.5 SiH4(g) → MoSi2(s) + 0.056 MoOCl3(g) + 0.51 MoOCl2(g) + 0.97 SiCl2(g) + 2.6 SiO(g) + 11 H2(g)", "route": "One closed route along that cycle's net flows, for one unit of MoSi2. Others run beside it, so its net reaction needn't be the balance.", "net": {"reaction": "MoO2Cl2(g) + 5 SiH4(g) → MoSi2(s) + SiCl2(g) + 2 SiO(g) + 10 H2(g)", "electronic energy, and free energy at 200, 300 and 400 °C with each gas at 1 bar, in eV": {"rev-vdW-DF2": [1.11, -3.15, -3.95, -4.77], "r²SCAN+rVV10": [2.07, -2.19, -2.99, -3.81], "optB88-vdW": [1.67, -2.59, -3.39, -4.21], "RPBE": [1.98, -2.28, -3.08, -3.9]}, "agreement": "The functionals agree on the sign at 300 °C, where they differ by up to 0.96 eV, or 29% of its mean size.", "by_other_methods": {"about": "Enthalpy at 298 K, partly from measurement. The gases and the solid's free atoms are in each method, in Gaussians, with rev-vdW-DF2's vibrations. The atoms condense by their elements' measured enthalpies of sublimation (CRC Handbook, 2000), and a compound forms from its elements in rev-vdW-DF2. It has no spin–orbit coupling, whose lowering of a heavy atom would put deposition further downhill. No rate or simulation uses it. Against the tabulated enthalpies of 12 reductions of gaseous halides and oxides by H₂, the mean absolute error was 0.46 eV (20% of the mean size) in ωB97M-V, 0.55 (23%) in ωB97M(2) and 0.35 (15%) in CCSD(T). So ωB97M-V missed our pass mark (0.5 eV and 15%). On the 26 reactions by which the slabs' methods were checked, the mean absolute error was 0.72 eV (21% of the mean size) in ωB97M-V, 0.85 (25%) in ωB97M(2) and 0.32 (9.4%) in CCSD(T). On the 3 that burn ligands, the mean absolute error was 1.68 eV (2.7% of the mean size) in ωB97M-V, 1.68 (2.7%) in ωB97M(2) and 0.32 (2.1%) in CCSD(T) (on the 1 that gave a value). No scored case had Rh or Ir.", "enthalpy_at_25_°C_eV": {"CCSD(T)": -0.2, "ωB97M-V": -0.52, "ωB97M(2)": 0.43}}}, "doses": [{"dose": "MoO2Cl2", "sum": "MoO2Cl2(g) + 5 Si* → MoSi2(s) + SiCl2(g) + 2 SiO(g)", "steps": [{"step": "MoO2Cl2(g) → MoO2Cl2*", "rev-vdW-DF2": [-2.66, 0.0, 3.8, 3.7, 3.7], "r²SCAN+rVV10": [-3.02, 0.0, 3.8, 3.7, 3.7], "optB88-vdW": [-2.56, 0.0, 3.8, 3.7, 3.7], "RPBE": [-0.7, 0.0, 3.8, 3.3, 2.5]}, {"step": "MoO2Cl2* → MoO2Cl* + Cl*, with no saddle by assumption", "note": "Many starts of MoO2Cl2* fell apart as they relaxed on the learned potential PET-MAD, so the simulation lets it split and rejoin with no saddle, beside any path that has one. DFT didn't test that.", "reaction_energy_eV": {"rev-vdW-DF2": -0.79, "r²SCAN+rVV10": -0.76, "optB88-vdW": -0.82, "RPBE": -0.85}}, {"step": "MoO2Cl* → MoOCl* + O*", "rev-vdW-DF2": [-0.35, 0.42, 9.6, 10.4, 10.9], "r²SCAN+rVV10": [-0.39, 0.48, 8.9, 9.8, 10.4], "optB88-vdW": [-0.36, 0.37, 10.1, 10.8, 11.2], "RPBE": [-0.32, 0.12, 12.7, 12.9, 13.1], "bonds_at_the_saddle": "Mo–O 2.73 Å", "log10_prefactor": 14.0}, {"step": "MoOCl* → MoO* + Cl*", "note": "Its lowest proposed path only rose, with no saddle, so the barrier is a lower bound for that path.", "rev-vdW-DF2": [0.12, 0.19, 10.5, 10.9, 11.1], "r²SCAN+rVV10": [0.19, 0.21, 10.4, 10.7, 11.0], "optB88-vdW": [0.1, 0.17, 10.7, 11.0, 11.3], "RPBE": [-0.26, 0.14, 11.1, 11.3, 11.5], "log10_prefactor": 12.6}, {"step": "MoO* → Mo(s) + O*, as at a kink, with no saddle by assumption", "reaction_energy_eV": {"rev-vdW-DF2": -1.42, "r²SCAN+rVV10": -1.5, "optB88-vdW": -1.4, "RPBE": -0.92}}, {"step": "1/2 Mo(s) + Si* → 1/2 MoSi2(s)", "times": "2", "reaction_energy_eV": {"rev-vdW-DF2": -0.9, "r²SCAN+rVV10": -0.98, "optB88-vdW": -0.83, "RPBE": -0.88}}, {"step": "Si* + O* → SiO*", "times": "2", "rev-vdW-DF2": [0.19, 0.59, 6.7, 7.8, 8.6], "r²SCAN+rVV10": [0.29, 0.74, 5.2, 6.5, 7.5], "optB88-vdW": [0.12, 0.58, 6.9, 8.0, 8.7], "RPBE": [0.26, 0.59, 6.8, 7.8, 8.6], "bonds_at_the_saddle": "O–Si 2.30 Å", "log10_prefactor": 13.0}, {"step": "SiO* → SiO(g)", "times": "2", "rev-vdW-DF2": [2.32, 2.32, -7.3, -3.2, -0.3], "r²SCAN+rVV10": [2.62, 2.62, -10.6, -5.8, -2.6], "optB88-vdW": [2.24, 2.24, -6.5, -2.5, 0.3], "RPBE": [1.66, 1.66, -0.3, 2.6, 4.7], "log10_prefactor": 17.2}, {"step": "Cl* + Si* → SiCl*", "rev-vdW-DF2": [0.14, 1.08, 1.7, 3.7, 5.1], "r²SCAN+rVV10": [0.13, 1.22, 0.1, 2.4, 4.0], "optB88-vdW": [0.09, 1.03, 2.2, 4.1, 5.4], "RPBE": [-0.01, 0.91, 3.4, 5.1, 6.3], "bonds_at_the_saddle": "Si–Cl 2.17 Å", "log10_prefactor": 13.1}, {"step": "SiCl* + Cl* → SiCl2*", "rev-vdW-DF2": [0.33, 1.11, 1.0, 3.1, 4.5], "r²SCAN+rVV10": [0.36, 1.24, -0.3, 1.9, 3.6], "optB88-vdW": [0.3, 1.1, 1.1, 3.2, 4.6], "RPBE": [0.22, 1.1, 1.1, 3.1, 4.6], "bonds_at_the_saddle": "Si–Cl 3.04 Å", "log10_prefactor": 12.8}, {"step": "SiCl2* → SiCl2(g)", "rev-vdW-DF2": [2.56, 2.56, -9.5, -5.0, -1.8], "r²SCAN+rVV10": [2.89, 2.89, -12.9, -7.8, -4.2], "optB88-vdW": [2.55, 2.55, -9.4, -4.9, -1.7], "RPBE": [1.82, 1.82, -1.6, 1.6, 3.8], "log10_prefactor": 17.6}]}, {"dose": "SiH4", "sum": "5 SiH4(g) → 10 H2(g) + 5 Si*", "steps": [{"step": "SiH4(g) → SiH4*", "times": "5", "rev-vdW-DF2": [-1.12, 0.0, 5.2, 5.1, 5.1], "r²SCAN+rVV10": [-1.26, 0.0, 5.2, 5.1, 5.1], "optB88-vdW": [-1.0, 0.0, 5.2, 5.1, 5.1], "RPBE": [-0.52, 0.0, 5.2, 5.1, 5.1]}, {"step": "SiH4* → SiH3* + H*, with no saddle by assumption", "times": "5", "note": "Many starts of SiH4* fell apart as they relaxed on the learned potential PET-MAD, so the simulation lets it split and rejoin with no saddle, beside any path that has one. DFT didn't test that.", "reaction_energy_eV": {"rev-vdW-DF2": -0.72, "r²SCAN+rVV10": -0.73, "optB88-vdW": -0.76, "RPBE": -0.71}}, {"step": "SiH3* → SiH2* + H*", "times": "5", "rev-vdW-DF2": [0.0, 0.61, 6.9, 7.9, 8.7], "r²SCAN+rVV10": [0.0, 0.59, 7.1, 8.1, 8.8], "optB88-vdW": [0.0, 0.64, 6.5, 7.6, 8.4], "RPBE": [0.01, 0.56, 7.4, 8.3, 9.0], "bonds_at_the_saddle": "Si–H 1.83 Å", "log10_prefactor": 13.3}, {"step": "SiH2* → SiH* + H*", "times": "5", "rev-vdW-DF2": [-0.3, 0.32, 9.5, 10.0, 10.4], "r²SCAN+rVV10": [-0.38, 0.19, 10.9, 11.2, 11.4], "optB88-vdW": [-0.24, 0.39, 8.8, 9.4, 9.9], "RPBE": [-0.25, 0.24, 10.3, 10.7, 10.9], "bonds_at_the_saddle": "Si–H 1.88 Å", "log10_prefactor": 12.8}, {"step": "SiH* → Si* + H*", "times": "5", "rev-vdW-DF2": [0.0, 0.35, 9.8, 10.4, 10.8], "r²SCAN+rVV10": [0.0, 0.4, 9.2, 9.9, 10.4], "optB88-vdW": [0.08, 0.36, 9.7, 10.3, 10.7], "RPBE": [-0.04, 0.26, 10.7, 11.2, 11.5], "bonds_at_the_saddle": "Si–H 2.01 Å", "log10_prefactor": 13.5}, {"step": "2 H* → H2*", "times": "10", "note": "Its top is the highest of several saddles.", "rev-vdW-DF2": [1.01, 1.18, 2.1, 4.3, 6.0], "r²SCAN+rVV10": [1.17, 1.29, 0.9, 3.4, 5.2], "optB88-vdW": [0.96, 1.14, 2.5, 4.7, 6.3], "RPBE": [0.86, 1.11, 2.8, 5.0, 6.5], "bonds_at_the_saddle": "H–H 0.76 Å", "log10_prefactor": 14.8}, {"step": "H2* → H2(g)", "times": "10", "rev-vdW-DF2": [0.06, 0.06, 11.4, 11.4, 11.3], "r²SCAN+rVV10": [0.05, 0.05, 11.5, 11.4, 11.4], "optB88-vdW": [0.07, 0.07, 11.3, 11.2, 11.2], "RPBE": [-0.01, 0.0, 12.2, 12.0, 11.8], "log10_prefactor": 11.9}]}]}, "competing_reactions": {"fastest_steps_of_each_reactant_and_ligand": {"MoO2Cl2*": [{"step": "MoO2Cl2* → MoO2Cl* + Cl*, with no saddle by assumption", "values": "as above"}, {"step": "MoO2Cl2* → MoOCl2* + O*", "rev-vdW-DF2": [-1.0, 0.25, 10.5, 10.9, 11.2], "r²SCAN+rVV10": [-1.06, 0.26, 10.3, 10.8, 11.1], "optB88-vdW": [-1.01, 0.18, 11.1, 11.5, 11.7], "RPBE": [-1.0, 0.02, 12.9, 12.9, 12.9], "bonds_at_the_saddle": "Mo–O 2.71 Å", "log10_prefactor": 13.1}, {"step": "MoO2Cl2* + Si* → MoO2Cl* + SiCl*", "rev-vdW-DF2": [-0.64, 0.53, 8.5, 9.5, 10.1], "r²SCAN+rVV10": [-0.62, 0.66, 7.0, 8.3, 9.1], "optB88-vdW": [-0.73, 0.4, 9.9, 10.6, 11.1], "RPBE": [-0.87, 0.12, 12.8, 13.1, 13.1], "bonds_at_the_saddle": "Mo–Cl 4.17 Å, Cl–Si 2.16 Å", "log10_prefactor": 14.1}, {"step": "MoO2Cl2* → MoO2Cl2(g)", "rev-vdW-DF2": [2.66, 2.66, -8.5, -3.7, -0.4], "r²SCAN+rVV10": [3.02, 3.02, -12.3, -6.9, -3.1], "optB88-vdW": [2.56, 2.56, -7.5, -2.9, 0.3], "RPBE": [0.7, 0.7, 12.4, 13.1, 13.1], "log10_prefactor": 19.7}], "SiH4*": [{"step": "SiH4* → SiH3* + H*, with no saddle by assumption", "values": "as above"}, {"step": "SiH4* → SiH3* + H*", "note": "Its top isn't a converged saddle, but is held where a learned potential's was.", "rev-vdW-DF2": [-0.72, 0.2, 10.9, 11.3, 11.6], "r²SCAN+rVV10": [-0.73, 0.23, 10.6, 11.1, 11.4], "optB88-vdW": [-0.76, 0.16, 11.4, 11.7, 11.9], "RPBE": [-0.71, 0.22, 10.7, 11.1, 11.4], "log10_prefactor": 13.1}, {"step": "SiH4* → SiH4(g)", "rev-vdW-DF2": [1.12, 1.12, 4.3, 6.3, 7.6], "r²SCAN+rVV10": [1.26, 1.26, 2.8, 5.1, 6.6], "optB88-vdW": [1.0, 1.0, 5.6, 7.3, 8.5], "RPBE": [0.52, 0.52, 10.7, 11.6, 12.2], "log10_prefactor": 16.1}]}, "the_precursor_alone": {"about": "One dose and purge of the precursor on the clean face at 400 °C, in rev-vdW-DF2's simulation.", "gases_given_off_less_taken_up_per_nm2": {"MoO2Cl2(g)": -15, "MoOCl3(g)": 9.7, "MoCl4(g)": 0.076, "SiCl2(g)": 0.02, "MoOCl2(g)": 0.018}, "left_on_each_nm2": {"O*": 20, "SiCl2*": 0.14}, "one_of_its_routes": "1/12 Mo5Si3(s) + MoO2Cl2(g) → 1/4 Mo3Si(s) + 2/3 MoOCl3(g) + 4/3 O*", "steps": [{"step": "MoO2Cl2(g) → MoO2Cl2*", "values": "as above"}, {"step": "MoO2Cl2* → MoOCl2* + O*", "times": "2/3", "values": "as above"}, {"step": "MoO2Cl2* → MoO2Cl* + Cl*, with no saddle by assumption", "times": "1/3", "values": "as above"}, {"step": "MoO2Cl* → MoOCl* + O*", "times": "1/3", "values": "as above"}, {"step": "MoOCl* → MoO* + Cl*", "times": "1/3", "values": "as above"}, {"step": "MoOCl2* + Cl* → MoOCl3*", "times": "2/3", "rev-vdW-DF2": [0.74, 0.92, 3.3, 5.0, 6.2], "r²SCAN+rVV10": [0.8, 0.99, 2.6, 4.4, 5.7], "optB88-vdW": [0.72, 0.89, 3.7, 5.3, 6.5], "RPBE": [0.57, 0.72, 5.5, 6.8, 7.7], "bonds_at_the_saddle": "Mo–Cl 3.33 Å", "log10_prefactor": 13.1}, {"step": "MoOCl3* → MoOCl3(g)", "times": "2/3", "rev-vdW-DF2": [3.43, 3.43, -16.0, -9.8, -5.5], "r²SCAN+rVV10": [3.58, 3.58, -17.6, -11.2, -6.6], "optB88-vdW": [3.34, 3.34, -15.0, -9.0, -4.8], "RPBE": [1.63, 1.63, 3.2, 6.0, 8.0], "log10_prefactor": 20.3}, {"step": "MoO* → Mo(s) + O*, as at a kink, with no saddle by assumption", "times": "1/3", "values": "as above"}, {"step": "3/4 Mo5Si3(s) → 5/4 Mo3Si(s) + Si*", "times": "1/5", "reaction_energy_eV": {"rev-vdW-DF2": 0.93, "r²SCAN+rVV10": 1.01, "optB88-vdW": 0.9, "RPBE": 0.94}}, {"step": "5/3 Mo(s) + Si* → 1/3 Mo5Si3(s)", "times": "1/5", "reaction_energy_eV": {"rev-vdW-DF2": -1.21, "r²SCAN+rVV10": -1.34, "optB88-vdW": -1.14, "RPBE": -1.21}}]}, "by_thermodynamics": {"about": "Each reactant's most favourable overall reaction by itself or with the film, whatever its rate, among the calculated solids and this network's gases, by rev-vdW-DF2's free energy at 300 °C.", "MoO2Cl2": {"reaction": "11/8 Mo5Si3(s) + MoO2Cl2(g) → 21/8 Mo3Si(s) + SiO2(s) + 1/2 SiCl4(g)", "electronic energy, and free energy at 200, 300 and 400 °C with each gas at 1 bar, in eV": {"rev-vdW-DF2": [-3.89, -3.12, -2.97, -2.83], "r²SCAN+rVV10": [-4.5, -3.73, -3.59, -3.44], "optB88-vdW": [-4.11, -3.34, -3.2, -3.05], "RPBE": [-2.76, -2.0, -1.85, -1.71]}, "agreement": "The functionals agree on the sign at 300 °C, where they differ by up to 1.74 eV, or 60% of its mean size."}, "SiH4": {"reaction": "1/7 Mo5Si3(s) + SiH4(g) → 5/7 MoSi2(s) + 2 H2(g)", "electronic energy, and free energy at 200, 300 and 400 °C with each gas at 1 bar, in eV": {"rev-vdW-DF2": [-0.77, -1.26, -1.35, -1.44], "r²SCAN+rVV10": [-0.77, -1.25, -1.34, -1.44], "optB88-vdW": [-0.55, -1.04, -1.13, -1.22], "RPBE": [-0.56, -1.04, -1.13, -1.23]}, "agreement": "The functionals agree on the sign at 300 °C, where they differ by up to 0.22 eV, or 18% of its mean size."}}, "decomposition_in_the_gas": {"method": "Single points in Gaussian bases in our DFT code, on PBE0-D3(BJ) structures, for the single steps that a search with the learned potential OrbMol-v2 found likeliest. Saddles have transition-state theory's rates, and bonds that break without one a ceiling, from rejoining at every collision. The rates are for 10 Pa of the vapour in 100 Pa of N2, and are forward ones alone, so less is lost where the products rejoin. Surfaces, chains and routes of several steps aren't counted, and can be far faster. Against 5 measured rates of silanes' and aluminium alkyls' eliminations at high pressure, the rates were off by a mean factor of 18.1 in ωB97M-V, 19.8 in PBE0-D3(BJ) and 86.0 in r²SCAN-D4. As free-energy barriers, in ωB97M-V, 8 differences between them of over 0.2 eV (0.68 on average) were 29% off, and 100% had the right sign. So ωB97M-V missed our pass mark (tenfold, with differences under 50% off and 85% right in sign). No transition metal's rate was checked, nor the slowing at low pressure. These rates aren't in the simulation.", "MoO2Cl2": {"fastest_at_400_°C": "MoO2Cl2 → MoO2Cl + Cl", "log10 of a ceiling on the calculated channels' forward rate per second at 200, 300 and 400 °C": {"ωB97M-V": [-27.8, -20.4, -15.4], "PBE0-D3(BJ)": [-28.8, -21.3, -16.1], "r²SCAN-D4": [-30.6, -22.7, -17.2], "ωB97M(2)": [-29.0, -21.4, -16.2], "CCSD(T)": [-27.8, -20.5, -15.4]}}, "SiH4": {"fastest_at_400_°C": "SiH4 → SiH2 + H2", "doubts": ["This molecule is one of the check's. At 837 °C and high pressure, ωB97M-V's rate for single molecules is 7.4 times too slow."], "log10 of the calculated channels' forward rate per second at 200, 300 and 400 °C": {"ωB97M-V": [-13.9, -9.4, -6.3], "PBE0-D3(BJ)": [-14.8, -10.2, -6.9], "r²SCAN-D4": [-15.2, -10.5, -7.2], "ωB97M(2)": [-14.9, -10.2, -7.0], "CCSD(T)": [-14.4, -9.8, -6.7]}}}}, "simulated_growth": {"about": "Simulated every 25 °C. Growth is the metal's atoms a nm² in the last cycle, and counts from 0.15. It's unlimited, as in chemical vapour deposition, if it's over 30 or if a dose of the precursor by itself still deposits over a quarter as much after 200 to 1,900 s of it, on the shared steps, which lack any traps or routes that this cycle's add. That deposit may then still be changing, by tenfold or more. What one reactant deposits otherwise is named at about that share, and etching is a net loss of the metal. Such rates assume an endless supply of gas. Self-limited growth needn't be saturated, since the cycle may clear the residues that stop a reactant by itself. A window is where growth is self-limited, the metal's share of the deposit is within 9 at.% of the film's, the precursor doesn't go on depositing with its residues, and no foreign solid is named. One is named only if it's favoured at the end of every dose (in unlimited growth, of the precursor's), among the elements and the incomplete set of compounds, nearly all binary, that were calculated. The face also has to hold over one atom a nm² of each of its foreign elements, even if only in whole ligands, so a solid may be favoured within a window too. Of several, the one that gains most for each of its atoms is named, though another may be more stable. Where the cycles swing, and no solid passes that test in all of them, one that passes it in over half of them is named. All four functionals put every checked deposition from a halide, a carbonyl or RuO4 too far uphill, by about half of its enthalpy's mean size, so a lack of growth, or etching, may be false even where they agree.", "doubt": "MoOCl2 or SiO leaves as fast as its vapour pressure in the model allows at 550 to 650 °C in rev-vdW-DF2; 350 °C in r²SCAN+rVV10; 550 to 650 °C in optB88-vdW; 425 to 550 °C in RPBE. That rate is an upper bound, and the pressure can be several powers of ten off, so any etching, onset or end of growth there is unsure. Near or below the simulated amounts of O*, DFT's layers rebuild the face or react, so their saturation is unsure, and a real face may go on reacting.", "rev-vdW-DF2": {"outcomes": {"50 to 550 °C": "no growth of Mo5Si3, with solid SiO2 favoured", "575 to 650 °C": "self-limited growth, off the film's composition, with solid SiO2 favoured"}, "°C": [100, 150, 200, 250, 300, 350, 400], "Mo in a cycle": [0, 0.0076, 0, 0, 0, 0, 0], "Si in a cycle": [0, 0.015, 0, 0, 0, 0, 0], "Mo from the precursor alone": [0, 0.0065, 0, 0, 0, 0, 0], "still_changing_in_the_last_cycle": "175 °C", "earlier_cycles_that_did_grow_where_the_last_doesn't,_if_ten_or_more": {"200 °C": 11}, "where_the_layer_swings_from_cycle_to_cycle_so_that_the_last_ones'_mean_is_given": "625 °C", "at_400_°C_where_the_cycles_give_no_growth": {"left_on_each_nm2": {"O*": 20, "Si*": 18}}}, "r²SCAN+rVV10": {"outcomes": {"50 to 650 °C": "no growth of Mo5Si3, with solid SiO2 favoured"}, "°C": [100, 150, 200, 250, 300, 350, 400], "Mo in a cycle": [0, 0.014, 0, 0, 0, 0, 0], "Si in a cycle": [0, 0, 0, 0, 0, 0], "Mo from the precursor alone": [0, 0.0062, 0.018, 0, 0, 0, 0], "still_changing_in_the_last_cycle": "150 to 175 °C", "earlier_cycles_that_did_grow_where_the_last_doesn't,_if_ten_or_more": {"200 °C": 10}, "at_400_°C_where_the_cycles_give_no_growth": {"left_on_each_nm2": {"O*": 20, "Si*": 18}}}, "optB88-vdW": {"outcomes": {"50 to 575 °C": "no growth of Mo5Si3, with solid SiO2 favoured", "600 to 650 °C": "self-limited growth, off the film's composition, with solid SiO2 favoured"}, "°C": [100, 150, 200, 250, 300, 350, 400], "Mo in a cycle": [0, 0, 0, 0, 0, 0, 0], "Si in a cycle": [0, 0.0079, 0, 0, 0, 0, 0], "Mo from the precursor alone": [0, 0, 0, 0, 0, 0, 0], "where_the_layer_swings_from_cycle_to_cycle_so_that_the_last_ones'_mean_is_given": "625 °C", "at_400_°C_where_the_cycles_give_no_growth": {"left_on_each_nm2": {"O*": 20, "Si*": 18}}}, "RPBE": {"outcomes": {"50 to 425 °C": "no growth of Mo5Si3, with solid SiO2 favoured", "450 to 475 °C": "self-limited growth, off the film's composition, with solid SiO2 favoured", "500 to 525 °C": "self-limited growth, off the film's composition", "550 to 650 °C": "self-limited growth, off the film's composition; a dose converts or removes nearly all of the main solid within reach, so the amounts may depend on that assumed depth"}, "°C": [100, 150, 200, 250, 300, 350, 400], "Mo in a cycle": [0, 0, 0, 0, 0, 0, 0.011], "Si in a cycle": [0, 0, 0, 0, 0, 0, 0.023], "Mo from the precursor alone": [0, 0, 0, 0, 0, 0, 0], "still_changing_in_the_last_cycle": "75 to 100 °C", "at_400_°C_where_the_cycles_give_no_growth": {"left_on_each_nm2": {"Si*": 18, "O*": 9.7}, "most_limiting_step": "SiO* → SiO(g), in the dose and purge of SiH4. Its barrier on the bare face is 1.66 eV. Made ten times faster both ways, it raises the growth a few cycles later from 0.011 to 0.17, the most of 11 tried that pile up no residue. Over the last 20 of 200 more cycles the mean growth is 0.21 with that haste, and 0.011 without. The gas's vapour pressure may be what limits it."}}, "rev-vdW-DF2, if every adsorbate crowds every other": {"50 to 575 °C": "no growth of Mo5Si3, with solid SiO2 favoured", "600 to 650 °C": "self-limited growth, off the film's composition, with solid SiO2 favoured"}, "rev-vdW-DF2, if a metal atom can join or leave the film with one halogen, as at a kink": {"50 to 550 °C": "no growth of Mo5Si3, with solid SiO2 favoured", "575 to 650 °C": "self-limited growth, off the film's composition, with solid SiO2 favoured"}}, "one_simulated_cycle": {"about": "Cycle 5 of rev-vdW-DF2's simulation at 575 °C, on each nm². Only the largest amounts are given.", "doses": [{"dose": "MoO2Cl2", "gases_given_off_less_taken_up": {"MoO2Cl2(g)": -0.29, "SiCl2(g)": 0.18, "SiO(g)": 0.15, "MoOCl2(g)": 0.095, "MoOCl3(g)": 0.01}, "left_after_its_purge": {"O*": 20, "Si*": 17}, "change_in_solids": {"MoSi2(s)": 0.18}}, {"dose": "SiH4", "gases_given_off_less_taken_up": {"H2(g)": 2.0, "SiH4(g)": -1.0, "SiO(g)": 0.32}, "left_after_its_purge": {"O*": 20, "Si*": 18}, "change_in_solids": {}}]}, "simulated_window_up_to_400_°C": {"rev-vdW-DF2": "none", "r²SCAN+rVV10": "none", "optB88-vdW": "none", "RPBE": "none", "agreement": "No functional has one.", "rev-vdW-DF2, if every adsorbate crowds every other": "none", "rev-vdW-DF2, if a metal atom can join or leave the film with one halogen, as at a kink": "none"}}